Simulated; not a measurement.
{"formula": "Ti2Pt2InAl", "space_group": "P-6m2", "property": "Bader charges", "method": {"name": "r²SCAN, with Bader's analysis of the density", "program": "our DFT code", "known_error": "In our tests on over 100 crystals, our DFT code's and VASP's mean charges of an element differed by 0.01 e in the median, and by about 0.3 e at most, in perchlorates, where our DFT code's match a calculation with all the electrons."}, "notes": ["Sites are numbered by element in the order of the structure's list, and are given only where an element's atoms differ by 0.05 e or more.", "A Bader charge is not an oxidation state: in a salt it's usually smaller, and in an alloy it also counts how the atoms share the space.", "Our own script averages the atoms' charges, and gives any maximum of the density on a bond between two like atoms of a non-metal or metalloid to those atoms.", "Electrons between the atoms, as in an electride, count as an atom's unless the density has a maximum there.", "The values leave out spin–orbit coupling.", "The remaining notes are on the crystal's structure and ground state.", "r²SCAN can give a metal moments that are too large, or that the real one lacks, and can choose the wrong order."], "structure": {"cell": {"a": 4.508, "c": 5.604}, "sites": [["Ti", "2g", 0, 0, 0.2395], ["Pt", "1c", "1/3", "2/3", 0], ["Pt", "1f", "2/3", "1/3", 0.5], ["In", "1d", "1/3", "2/3", 0.5], ["Al", "1e", "2/3", "1/3", 0]], "relaxed_in": "r²SCAN", "starting_structure": "a calculated one from the Open Quantum Materials Database"}, "values": {"mean_charges_e": {"Ti": 1.31, "Pt": -2.29, "In": 0.36, "Al": 1.59}, "charges_of_unlike_sites_e": {"Pt1": -2.7, "Pt2": -1.88}, "mean_basin_volumes_Å3": {"Ti": 11.0, "Pt": 26.3, "In": 16.0, "Al": 8.0}}, "ground_state": {"method": "r²SCAN", "program": "our DFT code", "energy_above_hull_meV_per_atom": 78, "magnetic_order": "antiferromagnetic"}, "run_times": {"this_property": ["Our DFT code, r²SCAN single point with Bader charges (12 atoms, 864 k-points, spin-polarised): 56 s on 16 vCPUs (AMD EPYC)."]}}